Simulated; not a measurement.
{"formula": "Ni5Ga", "space_group": "Cmmm", "property": "optical response and colour of a metal", "method": {"name": "r²SCAN", "program": "dft", "known_error": "In our tests on 21 metals, its reflectance near 633 nm missed the measured one by 4 percentage points in the median, but by 19 to 28 in copper, TiN and AuAl₂, and in an earlier test by 38 in VN."}, "notes": ["The spectrum is that of independent particles, without local fields or spin–orbit coupling. The free electrons' damping isn't calculated, but taken as 0.1 eV. The transitions between bands are smeared by 0.1 eV, and their lifetimes, which would smooth peaks and dips, are left out.", "A reflectance is a flat surface's at normal incidence, and the colour is that of its mirror reflection in daylight. They and ε are means over polarisations. The film is free-standing and has that mean ε, and the sunlight is AM1.5G. The sphere is far smaller than the wavelength, and a value for a range is a mean over photon energy.", "These are the figures of the magnetic order that is given, and can change much with that order. The plasma energy and colour can be far off if the moments are false.", "The lowest plasmon is taken as the first energy at which ε₁ rises through zero with an ε₂ under 2, or under 5 if that zero is sharp. The strongest peak of energy loss can lie far higher. Over 8 eV ε₁ often grazes zero, so the plasmon can be many eV wide, and another zero could have counted. Its energy hasn't been tested against measurement.", "The remaining notes are on the crystal's structure and ground state.", "r²SCAN can give a metal moments that are too large, or that the real one lacks, and can choose the wrong order."], "values": {"unscreened_plasma_energy_of_free_electrons_eV": 4.9, "least_unscreened_plasma_energy_over_polarisations_eV": 4.6, "polarisation_of_plasmon_and_onset": "along c", "lowest_plasmon_eV": 12.65, "interband_onset_eV": null, "reflectance_percent": {"450 nm": 61, "550 nm": 65, "633 nm": 67, "650 nm": 67}, "permittivity_at_633_nm": {"ε1": -11, "ε2": 22}, "interband_ε2": {"0.5 eV": 89, "0.75 eV": 69, "1 eV": 52, "1.25 eV": 39, "1.5 eV": 30, "2 eV": 21, "3 eV": 10, "5 eV": 7.1}, "plasmonic_quality_−ε1/ε2_at_633_nm": 0.53, "colour_CIELAB": {"L*": 85, "a*": -1, "b*": 3, "C*": 3}, "sunlight_absorbed_by_an_opaque_piece_percent": 31, "daylight_through_a_10_nm_film_percent": 22, "width_of_hyperbolic_range_eV": 0.0, "absorption_of_a_small_sphere_in_water_um2_per_um3": {"400 to 700 nm": 16, "700 to 1350 nm": 3.6}, "mean_interband_ε2_from_800_to_2500_nm": 53}, "structure": {"cell": {"a": 3.543, "b": 10.493, "c": 3.513}, "sites": [["Ni", "2a", 0, 0, 0], ["Ni", "4i", 0, 0.3307, 0], ["Ni", "4j", 0, 0.1678, 0.5], ["Ga", "2c", 0.5, 0, 0.5]], "relaxed_in": "r²SCAN", "starting_structure": "a calculated one from the Alexandria database"}, "ground_state": {"method": "r²SCAN", "program": "dft", "energy_above_hull_meV_per_atom": 17, "magnetic_order": "ferromagnetic"}, "notes_on_the_results": {"notes": ["The free electrons' plasma energy is 4.90 eV (4.9 along a, 4.6 along b and 5.2 along c). The plasmon is given for light polarised along c, where the crystal conducts best. That polarisation's ε₁ first rises through zero at 4.24 eV, but with an ε₂ of 5.2 that is too damped to count as a plasmon. The lowest zero that is sharp, or has little loss, is the plasmon at 12.65 eV.", "Up to 8 eV, the mean ε₂ of the transitions between bands has a local peak of 8.3 at 5.4 eV. For light polarised along c, the ε₂ of the transitions between bands is already over 1 at 0.3 eV, the lowest energy that is looked at, so no onset is given. A clear window, in which it stays under 1 just above the plasmon, is looked for only where the plasmon lies under 5 eV.", "Between 0.5 and 5 eV, a small sphere of it in water absorbs with its most prominent peak at 3.98 eV, where its cross-section for each volume is 71 μm² per μm³ and ε is −2.4 + 5.5i for the polarisation that absorbs most. The sphere's plasmon needs ε₁ near −3.5 and a small ε₂.", "From 4.24 eV to 4.44 eV, ε₁ is negative for one polarisation and positive for another, and that is the widest of several such stretches. But to count as hyperbolic it has to be larger in size than ε₂ in both, and no such range is 0.05 eV wide. Within that stretch it comes nearest at 4.34 eV, where ε is −0.23 + 5.4i along a, −0.46 + 5.3i along b and 0.50 + 5.5i along c."]}, "run_times": {"this_property": ["r²SCAN single point with independent-particle optics (6 atoms, 1,344 k-points, 672-point k-mesh for the optics, 102 bands, k·p interpolation between the k-points, spin-polarised): 3.1 min on 4 vCPUs (AMD EPYC)."]}}